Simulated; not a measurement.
{"formula": "Ca2HfPt4Ga3", "space_group": "P-4m2", "property": "orbital make-up of the electronic states", "method": {"name": "r²SCAN, with Löwdin's projections of the states", "program": "our DFT code", "known_error": "In our tests on 61 crystals, our DFT code and VASP agreed within 0.05 eV on a centre and 1 point on a share nine times in ten, but another choice of orbitals often changes a share by 10 to 60% of itself, and typically moves a centre by 0.1 eV, or by 0.3 for an early metal's d and 0.7 for a metal's p."}, "notes": ["Our DFT code projects the states on free atoms' orbitals, made orthogonal by Löwdin's method, and our own script averages over energy, so counts and shares are approximate.", "A shell's centre is the mean energy of the middle 80% of its filled states, over all its element's atoms, and its marks are the means around their 10% and 90% points. Its count includes its share of the bonds, so a formally empty shell has one too.", "Energies are from the Fermi level, and states are counted down to −12 eV, or −17 for Hf 5d, Ga 4s and Ga 4p. A shell may have gaps between its marks, so its centre is a mean and needn't be a level. Weight in a distant band can pull a mark far out, and the centre too.", "Densities of states are of both spins, and are converged to about 5%, except beside narrow peaks and in dips. Those at the Fermi level are averaged over about 0.1 eV, so beside a steep edge they take in its tail.", "The rest of the states lies in shells that aren't named, such as most elements' outer s, or in no orbital, as between the atoms. Most metals' empty p shells aren't projected on, so their neighbours' counts and shares take in part of that weight.", "The empty d shell of Ca is projected on for the shares, and not for the counts.", "The d shell of Ca is wide enough to take in part of the neighbours' states, so its weight at the Fermi level can be too high.", "These states are calculated without spin–orbit coupling, which would split Hf 5d and Pt 5d."], "structure": {"cell": {"a": 4.151, "c": 11.191}, "sites": [["Ca", "2g", 0, 0.5, 0.2646], ["Hf", "1a", 0, 0, 0], ["Pt", "1c", 0.5, 0.5, 0.5], ["Pt", "1d", 0, 0, 0.5], ["Pt", "2g", 0, 0.5, 0.8524], ["Ga", "1b", 0.5, 0.5, 0], ["Ga", "2g", 0, 0.5, 0.6294]], "relaxed_in": "r²SCAN", "starting_structure": "a calculated one from the Alexandria database"}, "values": {"filled_shells": {"Hf 5d": {"electrons_per_atom": 3.0, "centre_eV": -3.06, "lower_mark_eV": -5.9, "upper_mark_eV": -0.4}, "Pt 5d": {"electrons_per_atom": 9.0, "centre_eV": -3.87, "lower_mark_eV": -5.4, "upper_mark_eV": -2.4}, "Ga 4s": {"electrons_per_atom": 1.3, "centre_eV": -7.01, "lower_mark_eV": -9.0, "upper_mark_eV": -1.8}, "Ga 4p": {"electrons_per_atom": 2.5, "centre_eV": -3.4, "lower_mark_eV": -6.1, "upper_mark_eV": -0.5}}, "states_at_the_fermi_level_per_eV_per_atom": 0.51, "mean_states_per_eV_per_atom_in_ranges_from_the_fermi_level": {"−1.5 to 0 eV": 0.39, "−0.3 to 0 eV": 0.45, "0 to 0.3 eV": 0.5, "0 to 1.5 eV": 0.51}, "shares_at_the_fermi_level_percent": {"Ga 4p": 30, "Hf 5d": 23, "Pt 5d": 20, "Ca 3d": 15, "Ga 4s": 2, "the rest": 10}, "states_at_the_fermi_level_per_eV_per_atom_of_its_element": {"Ca 3d": 0.38, "Hf 5d": 1.16, "Pt 5d": 0.25, "Ga 4s": 0.041, "Ga 4p": 0.51}}, "ground_state": {"method": "r²SCAN", "program": "our DFT code", "energy_above_hull_meV_per_atom": 48, "magnetic_order": "none"}, "notes_on_the_results": {"notes": ["Within 1.5 eV of the Fermi level the density of states, per eV and atom and averaged over about 0.1 eV, is highest (0.65) at +0.45 eV. It stays above half of that from −0.72 to +1.33 eV. Within 1.5 eV of the Fermi level it is lowest (0.26) at the lower end of that range."]}, "run_times": {"this_property": ["Our DFT code, r²SCAN single point with density of states, 2 runs (10 atoms, 324 k-points, 1,536-point k-mesh for the density of states): 39 to 49 s each on 16 vCPUs (AMD EPYC).", "Of these, the runs added for the analysis of the shells (methods run: r²SCAN) used 13 vCPU-minutes.", "Of these, the runs added for the analysis of the Fermi level (methods run: r²SCAN) used 10 vCPU-minutes.", "A calculation may also rest on runs that weren't added for it."]}}